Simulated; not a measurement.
{"material": "amorphous SiO₂/largely crystalline HfO₂ with an oxide layer of Tc", "family": "dipole layers between amorphous silica and largely crystalline hafnia", "design": {"dopant": "Tc", "codopant": null, "share": 50}, "added_cations_1e14_per_cm2": {"Tc": 7.26}, "method": "Learned potentials made this structure. NEP89 quenched the two films, and PET-MAD relaxed them, and then, with every mass set to 25 u, melted the middle of the stack at 5000 K, held it at 3200 K for 4.5 ps, cooled it to 1400 K in 9 ps and then to 100 K, and relaxed it. r²SCAN at 500 eV (PAW, Γ point, dipole correction) then relaxed it for up to 12 steps, towards 0.12 eV/Å. Atoms tagged 0 stayed where the potentials put them, and those tagged 2 moved as one body. The undoped stacks' and crystalline oxides' values were calculated beforehand in the DFT code, with the same PAW files. A threshold shift is the vacuum step of a blank, which is the same stack with a layer of HfO₂, less this stack's. In trials with Tc alone, no chain of bonds joined the silica to the hafnia in 8 of 11 cells. The shift of such a cell is that of two separate faces with the oxide between them, and not of a bonded gate stack.", "check_against_measurements": "This method missed its check: for six elements, differences between mean shifts were 0.32 V off, where 0.25 was allowed and predicting no change gives 0.44. That supports a large change's direction, and not its size. The other quantities are unchecked. No measured shift was compared for Tc.", "limits": "There is no silicon channel, gate metal or fixed charge, and the layer was put at the interface by hand. The potentials have no explicit long-range electrostatics. PET-MAD's energies favour large dipoles more than r²SCAN's do, so it probably exaggerates differences between layers. The slab's free faces can set its gap. The melt's height is fixed by an assumed volume for each oxide, which the added thickness mostly repeats.", "note": "This is one small glass. Its step scatters from glass to glass by 0.6 to 1.2 V, depending on the layer, so only the mean of many is a prediction. A state's shares are as the DFT code divides it among the atoms, and another division would give other shares.", "zero_of_the_shifts": "The blank only adds HfO₂ to HfO₂, which should shift nothing, yet its vacuum step lies 0.26 ± 0.05 V from that of the stack with no layer, for an unknown cause. So the zero of these shifts is unsure by about that much, and those from the blank were mostly more negative than the measured ones.", "left_out_of_the_mean_because": "the gap was under 0.2 eV", "r2SCAN": {"vacuum_step_hafnia_less_silica_eV": -3.473, "slab_gap_eV": 0.032, "highest_filled_state_shares": {"Si": 0.06, "O": 0.94, "Hf": 0.0, "Tc": 0.0}, "lowest_empty_state_shares": {"Si": 0.0, "O": 0.43, "Hf": 0.02, "Tc": 0.55}, "threshold_shift_V": 1.168, "largest_force_left_eV_per_angstrom": 0.509, "dopants": {"Tc": {"effective_coordination_number": 3.8, "oxygen_bond_angstrom": 1.738, "share_of_its_oxygens_on_Si": 0.12, "share_of_its_oxygens_on_Hf": 0.36}}, "Si_O_Si_bridges": 45, "oxygens_on_one_Si": 7, "O_O_bonds": 1}, "structure_from_the_learned_potentials": {"cell_angstrom": [10.5, 10.5, 33.0], "elements": "Si O Si Si Si O O Si O O Si O O O O O Si O Si O O O O Si O Si Si O O O O Si O O O Si Si Si O O O Si Si Si Si O Si O O O O O O Si O O Si O O O O O O O O O Si O O Si O O Hf Hf O O O O Hf O Hf O O O O O O O Hf O O O O Hf Hf O O O Hf Hf O O Hf Hf O O O Hf O O O O O O O Hf Hf O Hf O O O O O O O O Hf O Hf O Hf Hf O O Hf O Hf O Hf O Hf Hf O Tc Tc O O O Tc O O O O O O O O O O Tc Tc O O O O O O O O O O O O O Tc O O Tc Tc", "tags": "000101000001100001110101011000110100001110110110101011000011010011101011212221211122111211212222122122212211221122212211112211121211211221221111111111111111111111111111111111111111", "positions_angstrom": [[4.517, 4.554, 6.455], [3.075, 4.313, 7.148], [4.161, 9.939, 6.472], [8.098, 5.536, 13.788], [8.043, 7.101, 6.538], [4.358, 0.599, 10.535], [4.951, 3.144, 5.798], [3.866, 0.668, 8.953], [1.1, 3.578, 8.815], [8.564, 9.489, 8.904], [5.426, 1.963, 6.815], [0.112, 6.332, 12.022], [8.007, 3.94, 14.013], [9.339, 2.092, 8.543], [1.422, 2.11, 6.708], [8.844, 5.83, 5.941], [1.598, 0.598, 7.288], [9.477, 6.162, 14.402], [9.957, 1.93, 11.952], [6.688, 8.516, 10.508], [9.036, 8.365, 6.6], [0.518, 1.149, 15.563], [6.899, 2.22, 7.381], [9.314, 5.862, 11.121], [2.257, 0.732, 8.767], [5.424, 7.555, 10.859], [8.293, 8.552, 10.191], [7.51, 6.721, 8.035], [4.508, 1.939, 8.169], [8.569, 0.456, 6.646], [1.313, 9.05, 11.356], [10.452, 9.468, 12.182], [5.689, 4.797, 7.562], [8.478, 6.74, 19.191], [2.621, 10.382, 6.253], [6.006, 6.187, 8.334], [9.541, 4.578, 6.657], [8.461, 1.982, 7.162], [3.953, 8.301, 10.774], [5.586, 6.251, 9.891], [8.964, 7.076, 10.105], [9.264, 9.726, 7.436], [5.358, 6.128, 13.679], [2.858, 7.707, 14.385], [1.624, 3.633, 7.262], [10.499, 0.523, 12.596], [0.128, 6.918, 13.524], [5.227, 0.574, 6.0], [5.466, 7.046, 12.375], [0.638, 4.596, 6.397], [5.948, 2.252, 13.462], [5.017, 7.252, 7.613], [10.386, 8.529, 13.513], [2.909, 9.188, 11.649], [9.304, 4.631, 8.29], [4.519, 5.859, 5.464], [5.155, 7.275, 5.987], [0.322, 10.137, 7.481], [8.073, 5.832, 12.2], [2.746, 8.226, 15.98], [6.736, 7.377, 5.603], [1.614, 6.725, 14.152], [4.384, 8.617, 5.566], [4.37, 9.854, 8.112], [3.043, 8.828, 13.255], [0.025, 2.262, 10.556], [7.474, 2.492, 13.457], [8.979, 3.137, 6.14], [9.565, 4.41, 10.558], [10.008, 3.449, 9.175], [4.93, 4.626, 13.374], [7.172, 3.861, 19.912], [3.719, 2.862, 26.016], [2.002, 6.214, 23.4], [8.962, 1.451, 25.53], [3.721, 1.49, 27.49], [1.971, 3.98, 25.714], [2.904, 4.089, 14.887], [0.22, 2.866, 26.011], [0.439, 2.93, 20.343], [2.027, 1.103, 23.436], [1.901, 4.401, 22.359], [5.467, 1.452, 25.53], [3.716, 6.75, 27.461], [4.258, 6.916, 14.619], [7.328, 0.034, 23.595], [3.414, 7.486, 18.736], [1.974, 9.237, 25.702], [5.451, 6.419, 23.411], [3.181, 0.292, 11.338], [7.219, 4.311, 27.534], [0.428, 7.853, 23.724], [3.716, 4.308, 27.536], [0.222, 8.12, 25.982], [5.467, 5.458, 27.1], [8.968, 3.977, 25.719], [0.184, 8.407, 20.089], [3.725, 9.546, 27.52], [8.972, 0.196, 27.108], [4.158, 6.335, 20.355], [5.467, 3.978, 25.724], [0.221, 4.31, 27.529], [7.222, 8.117, 25.986], [3.828, 3.746, 22.116], [0.218, 6.75, 27.454], [5.465, 6.705, 25.508], [4.052, 5.648, 16.912], [8.83, 6.399, 23.407], [5.476, 9.235, 25.705], [1.971, 6.71, 25.504], [2.612, 7.175, 21.639], [1.94, 9.979, 21.902], [7.216, 1.492, 27.491], [0.223, 9.548, 27.52], [0.221, 1.491, 27.481], [8.98, 1.237, 23.423], [3.723, 8.118, 25.984], [7.216, 6.75, 27.463], [7.148, 3.78, 22.207], [1.324, 3.117, 17.772], [5.533, 9.975, 22.236], [8.826, 2.561, 21.942], [8.963, 6.706, 25.505], [7.226, 9.547, 27.525], [8.918, 7.841, 22.011], [7.14, 5.259, 23.708], [4.909, 2.702, 15.884], [1.971, 5.458, 27.093], [7.099, 7.883, 23.718], [7.216, 2.864, 26.017], [0.27, 2.593, 23.727], [3.753, 8.987, 22.263], [8.969, 5.458, 27.095], [3.382, 1.798, 13.735], [3.89, 9.898, 20.168], [5.474, 0.196, 27.109], [1.975, 1.454, 25.529], [10.456, 3.92, 22.141], [8.971, 9.235, 25.703], [1.974, 0.196, 27.106], [5.896, 6.113, 19.206], [0.128, 9.112, 22.204], [5.486, 1.099, 23.465], [5.508, 2.444, 21.952], [4.204, 3.103, 14.406], [3.939, 7.306, 17.06], [5.485, 5.045, 21.778], [1.504, 0.472, 19.206], [2.727, 1.881, 21.515], [2.938, 0.842, 19.996], [0.02, 2.881, 13.333], [0.066, 5.387, 23.613], [7.199, 2.556, 23.906], [3.81, 5.236, 23.635], [8.97, 10.282, 21.858], [3.796, 1.831, 18.968], [9.485, 1.71, 18.253], [3.649, 2.515, 23.864], [3.727, 7.79, 23.899], [7.073, 9.064, 20.497], [9.993, 2.299, 14.944], [7.369, 5.185, 18.813], [8.767, 5.07, 21.828], [3.472, 4.569, 20.285], [7.133, 4.739, 17.235], [9.895, 3.549, 16.058], [0.211, 0.088, 23.633], [6.785, 6.21, 14.462], [9.064, 9.293, 11.4], [3.672, 10.496, 23.713], [0.55, 6.788, 17.916], [8.377, 1.57, 14.668], [5.457, 7.99, 16.982], [5.18, 7.531, 21.702], [0.46, 5.727, 20.477], [10.279, 6.86, 19.397], [8.333, 2.067, 12.145], [9.449, 4.538, 18.604], [10.413, 3.046, 18.668], [7.397, 9.146, 22.103]]}, "structure_after_r2SCAN": {"cell_angstrom": [10.5, 10.5, 33.0], "elements": "Si O Si Si Si O O Si O O Si O O O O O Si O Si O O O O Si O Si Si O O O O Si O O O Si Si Si O O O Si Si Si Si O Si O O O O O O Si O O Si O O O O O O O O O Si O O Si O O Hf Hf O O O O Hf O Hf O O O O O O O Hf O O O O Hf Hf O O O Hf Hf O O Hf Hf O O O Hf O O O O O O O Hf Hf O Hf O O O O O O O O Hf O Hf O Hf Hf O O Hf O Hf O Hf O Hf Hf O Tc Tc O O O Tc O O O O O O O O O O Tc Tc O O O O O O O O O O O O O Tc O O Tc Tc", "tags": "000101000001100001110101011000110100001110110110101011000011010011101011212221211122111211212222122122212211221122212211112211121211211221221111111111111111111111111111111111111111", "positions_angstrom": [[4.517, 4.554, 6.455], [3.075, 4.313, 7.148], [4.161, 9.939, 6.472], [8.416, 5.721, 13.925], [8.043, 7.101, 6.538], [4.457, 0.658, 10.494], [4.951, 3.144, 5.798], [3.866, 0.668, 8.953], [1.1, 3.578, 8.815], [8.564, 9.489, 8.904], [5.426, 1.963, 6.815], [0.372, 6.357, 12.136], [8.555, 4.171, 14.311], [9.339, 2.092, 8.543], [1.422, 2.11, 6.708], [8.844, 5.83, 5.941], [1.598, 0.598, 7.288], [9.726, 6.467, 14.523], [10.261, 1.992, 12.081], [6.972, 8.398, 10.754], [9.036, 8.365, 6.6], [1.604, 1.622, 15.653], [6.899, 2.22, 7.381], [9.57, 5.928, 11.204], [2.257, 0.732, 8.767], [5.662, 7.459, 10.965], [8.514, 8.578, 10.239], [7.51, 6.721, 8.035], [4.508, 1.939, 8.169], [8.569, 0.456, 6.646], [1.643, 9.012, 11.376], [10.784, 9.542, 12.125], [5.689, 4.797, 7.562], [9.32, 7.858, 19.423], [2.621, 10.382, 6.253], [6.006, 6.187, 8.334], [9.541, 4.578, 6.657], [8.461, 1.982, 7.162], [4.275, 8.329, 10.867], [5.703, 6.235, 9.909], [9.238, 7.124, 10.159], [9.264, 9.726, 7.436], [5.629, 5.988, 13.8], [3.2, 7.708, 14.456], [1.624, 3.633, 7.262], [10.913, 0.585, 12.559], [0.407, 7.069, 13.592], [5.227, 0.574, 6.0], [5.583, 6.755, 12.403], [0.638, 4.596, 6.397], [6.701, 2.215, 14.469], [5.017, 7.252, 7.613], [10.683, 8.667, 13.49], [3.223, 9.195, 11.725], [9.304, 4.631, 8.29], [4.519, 5.859, 5.464], [5.155, 7.275, 5.987], [0.322, 10.137, 7.481], [8.362, 5.896, 12.317], [3.244, 8.381, 16.018], [6.736, 7.377, 5.603], [1.855, 6.853, 14.301], [4.384, 8.617, 5.566], [4.37, 9.854, 8.112], [3.394, 8.814, 13.322], [-0.027, 2.305, 10.582], [8.142, 2.628, 14.064], [8.979, 3.137, 6.14], [9.728, 4.496, 10.552], [10.008, 3.449, 9.175], [5.429, 4.404, 13.741], [8.074, 5.003, 20.198], [4.52, 3.909, 26.31], [2.821, 7.292, 23.675], [9.763, 2.498, 25.825], [4.522, 2.536, 27.785], [2.773, 5.027, 26.008], [3.15, 3.72, 14.756], [1.021, 3.912, 26.306], [1.187, 4.099, 20.584], [2.839, 2.164, 23.741], [2.704, 5.489, 22.628], [6.269, 2.498, 25.824], [4.518, 7.796, 27.756], [4.478, 6.746, 14.703], [8.088, 1.065, 23.943], [4.214, 8.192, 18.794], [2.775, 10.283, 25.996], [6.262, 7.491, 23.704], [3.463, 0.317, 11.498], [8.021, 5.357, 27.829], [1.237, 8.925, 24.01], [4.517, 5.354, 27.831], [1.024, 9.167, 26.277], [6.269, 6.505, 27.394], [9.769, 5.024, 26.014], [0.959, 9.59, 20.376], [4.526, 10.593, 27.815], [9.774, 1.242, 27.402], [4.983, 7.424, 20.618], [6.268, 5.024, 26.019], [1.023, 5.357, 27.823], [8.023, 9.163, 26.281], [4.639, 4.831, 22.39], [1.02, 7.796, 27.748], [6.266, 7.752, 25.802], [4.455, 5.966, 17.272], [9.644, 7.475, 23.693], [6.278, 10.281, 26.0], [2.773, 7.756, 25.798], [3.433, 8.25, 21.91], [2.744, 11.077, 22.207], [8.018, 2.539, 27.786], [1.025, 10.594, 27.815], [1.023, 2.538, 27.776], [9.729, 2.276, 23.719], [4.525, 9.164, 26.278], [8.018, 7.797, 27.757], [7.962, 4.867, 22.491], [2.187, 4.328, 18.012], [6.306, 11.174, 22.384], [9.63, 3.631, 22.258], [9.765, 7.753, 25.799], [8.027, 10.594, 27.82], [9.743, 8.935, 22.3], [7.957, 6.32, 24.0], [5.01, 2.8, 16.435], [2.772, 6.505, 27.387], [7.908, 8.933, 24.019], [8.018, 3.91, 26.312], [1.081, 3.65, 24.031], [4.587, 10.089, 22.555], [9.77, 6.504, 27.389], [4.256, 1.397, 14.178], [4.533, 10.839, 20.406], [6.276, 1.242, 27.404], [2.776, 2.5, 25.823], [11.267, 4.98, 22.466], [9.773, 10.282, 25.997], [2.776, 1.242, 27.401], [6.742, 7.218, 19.49], [0.93, 10.208, 22.51], [6.295, 2.172, 23.742], [6.324, 3.556, 22.252], [4.677, 2.907, 14.782], [4.481, 7.622, 17.137], [6.303, 6.146, 22.056], [2.205, 1.627, 19.533], [3.532, 2.942, 21.81], [3.677, 1.856, 20.298], [0.627, 2.998, 13.215], [0.881, 6.455, 23.921], [7.999, 3.619, 24.198], [4.622, 6.299, 23.92], [9.736, 11.364, 22.126], [4.584, 2.828, 19.305], [10.382, 2.865, 18.386], [4.441, 3.58, 24.151], [4.53, 8.856, 24.187], [7.773, 9.994, 20.768], [11.043, 2.718, 14.988], [8.212, 6.311, 19.066], [9.602, 6.157, 22.124], [4.296, 5.667, 20.573], [7.92, 5.871, 17.499], [11.063, 4.154, 15.837], [0.989, 1.155, 23.931], [7.046, 6.325, 14.53], [9.403, 9.397, 11.324], [4.485, 11.553, 24.03], [1.389, 8.018, 18.159], [9.416, 1.975, 15.098], [6.024, 8.096, 16.747], [5.99, 8.628, 22.021], [1.268, 6.894, 20.699], [11.116, 8.045, 19.636], [8.736, 2.13, 12.637], [10.296, 5.665, 18.692], [11.266, 4.199, 18.877], [8.208, 10.186, 22.34]]}, "run_times": ["melt and quench of 2 cells with the learned potential PET-MAD, 64 runs (180 atoms): 2,883 to 8,793 s each on 4 vCPUs (AMD EPYC, Intel Xeon).", "r²SCAN relaxation, 114 runs (180 atoms): 167 to 1,161 s each on 16 vCPUs (AMD EPYC, Intel Xeon).", "HSE06 single point, 4 runs (180 atoms): 916 to 1,909 s each on 16 vCPUs (AMD EPYC, Intel Xeon).", "r²SCAN relaxation (180 atoms): 895 s on 16 vCPUs (AMD EPYC)."]}